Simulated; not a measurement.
{"formula": "NiV2Se4", "space_group": "P-3m1", "property": "one free layer's structure and bands, and the energy to peel it off the crystal", "method": {"name": "r²SCAN+rVV10, with HSE06 for the gap that is marked so", "program": "dft", "known_error": "Layers with moments or a Hubbard U are all but untested against measurement, and in our tests of r²SCAN+rVV10 on others its exfoliation energies lay within the wide scatter of measurements for three crystals and 35% under the one measurement for a fourth, the gaps of 11 monolayers were on average a fifth narrower than tunnelling spectra give on a substrate (which itself narrows them), and the ionisation energies of three dichalcogenides were within 0.15 eV of the usual values on a substrate, so that with the narrow gaps their affinities came out 0.4 to 0.6 eV too large, while wide-gap BN's ionisation energy was 1.5 eV too small. Those tests were all without HSE06."}, "notes": ["The layer's values leave out spin–orbit coupling.", "The free layer keeps the order of spins that it has within the crystal, though the crystal as a whole is antiferromagnetic, and no other was tried.", "The shortest contact between the crystal's layers is Se–Se.", "The layer was relaxed with about 14 Å of vacuum between its images, keeping its symmetry, and wasn't tested for distortions or unstable vibrations. Its cell is converged to about 0.3% by its stress, with any steps made between relaxations in fixed cells.", "The space group and the ground state are the bulk crystal's, as are the sizes of the errors in the later notes, though their warnings about the method hold for the layer too.", "The remaining notes are on the crystal's structure and ground state.", "r²SCAN's large moments can open a gap in a chalcogenide or pnictide of Fe, Co or Ni that is really a metal, as FeSe is, though a real gap may also be over twice as wide.", "r²SCAN+rVV10 can choose the wrong magnetic order, or give one to a crystal that really has none."], "caution": "Some of these results are doubtful; see the notes after them.", "structure": {"free_layer": {"layer_group_in_its_standard_setting": "p-3m1", "cell": {"a": 3.619, "b": 3.619, "gamma": 120.0}, "columns": ["element", "x", "y", "height_Å", "moment_within_its_sphere_μB"], "atoms": [["Ni", 0.0, 0.0, 0.0, 1.17], ["V", 0.0, 0.0, -2.999, -1.67], ["V", 0.0, 0.0, 2.999, -1.67], ["Se", 0.3333, 0.6667, -4.344, 0.11], ["Se", 0.6667, 0.3333, -1.372, 0.15], ["Se", 0.3333, 0.6667, 1.372, 0.15], ["Se", 0.6667, 0.3333, 4.344, 0.11]], "relaxed_in": "r²SCAN+rVV10"}, "bulk_crystal": {"cell": {"a": 3.619, "c": 11.705}, "sites": [["Ni", "1a", 0, 0, 0], ["V", "2c", 0, 0, 0.256], ["Se", "2d", "1/3", "2/3", 0.1173], ["Se", "2d", "1/3", "2/3", 0.6291]], "relaxed_in": "r²SCAN+rVV10", "starting_structure": "a calculated one from the Materials Project"}}, "values": {"exfoliation_energy_meV_per_Å2": 24.2, "exfoliation_energy_meV_per_atom": 39, "layer_band_gap_eV": 0.16, "layer_gap_is_direct": false, "layer_least_direct_gap_within_one_spin_eV": 0.4, "layer_valence_top_at": "Γ", "layer_conduction_bottom_at": "K", "layer_band_gap_hse06_eV": 1.33, "layer_ionisation_energy_eV": 5.64, "layer_electron_affinity_eV": 5.47, "layer_magnetic_order": "ferrimagnetic", "layer_net_moment_μB_per_formula_unit": 2.0, "layer_thickness_between_outermost_nuclei_Å": 8.69, "layer_strain_when_freed_percent": 0.0, "layer_spacing_in_the_crystal_Å": 11.7, "shortest_contact_between_layers_Å": 3.67}, "ground_state": {"method": "r²SCAN+rVV10", "program": "dft", "energy_above_hull_meV_per_atom": 69, "magnetic_order": "antiferromagnetic", "kind_of_order_is_decided_in_this_method": false}, "notes_on_the_results": {"notes": ["The edges of the layer's gap belong to opposite spins.", "Where the edges lie is less sure than the gap, since other valleys may come close.", "In HSE06, by the DFT code, at the same positions and without spin–orbit coupling, the layer's gap is 1.33 eV. The crystal's gap in HSE06 is 1.33 eV.", "The remaining notes are on the crystal's structure and ground state.", "The crystal's relaxation began in space group C2/m with 7 atoms in the primitive cell, and ended within 0.03 Å of the higher symmetry of space group P-3m1.", "Another structure of this formula, a measured one (COD 4344328) in space group C2/m, lies 51 meV per atom below the crystal.", "The magnetic order is undecided, since the lowest states are too close to rank with confidence."]}, "run_times": {"this_property": ["r²SCAN+rVV10 single point, 5 runs (14 atoms, 162 k-points, spin-polarised): 20 to 52 s each on 16 vCPUs (AMD EPYC), summing to 3.3 min.", "r²SCAN+rVV10 single point, 2 runs (7 atoms, 81 k-points, spin-polarised, cell with vacuum): 11 to 18 s each on 4 vCPUs (AMD EPYC).", "r²SCAN+rVV10 relaxation in a fixed cell (7 atoms, 81 k-points, spin-polarised, cell with vacuum, 3 steps): 8 s on 16 vCPUs (AMD EPYC).", "r²SCAN+rVV10 single point with band energies (7 atoms, 81 k-points, bands at 62 k-points, spin-polarised, cell with vacuum): 12 s on 16 vCPUs (AMD EPYC).", "r²SCAN+rVV10 single point with band energies (7 atoms, 81 k-points, bands at 9 k-points, spin-polarised, cell with vacuum): 21 s on 4 vCPUs (AMD EPYC).", "HSE06 single point with band energies, 2 runs (36 k-points, spin-polarised): 44 s (7 atoms, bands at 5 k-points, cell with vacuum) and 95 s (14 atoms, bands at 3 k-points) on 16 vCPUs (AMD EPYC).", "Together these used 99 vCPU-minutes."]}}